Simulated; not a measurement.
{"formula": "CaLaPt2Ga2", "space_group": "P-3m1", "property": "electric field gradients and quadrupole couplings", "method": {"name": "r²SCAN", "program": "dft", "known_error": "These runs use's own PAW data, which differ from the ground state's."}, "notes": ["The gradients are for atoms at rest. Vzz is the tensor's principal value of largest size. A coupling is the size of eQVzz/h, for the isotope's tabulated quadrupole moment Q (Stone, IAEA, INDC(NDS)-0833, 2021).", "Spin–orbit coupling is left out, which can move the gradients at and beside Pt. In our tests it moved some heavy elements' by next to nothing, and Bi's in Bi₂Se₃ by over half.", "We haven't compared a gradient at Pt with measurement, so the known error doesn't cover it."], "caution": "Some of these results are doubtful; see the notes after them.", "values": {"sites": {"Ca": {"Vzz_1e21_V_per_m2": -1.21, "asymmetry": 0.0, "isotope": "43Ca", "quadrupole_coupling_size_MHz": 1.19, "highest_NQR_line_MHz": 0.256}, "La": {"Vzz_1e21_V_per_m2": -9.31, "asymmetry": 0.0, "isotope": "139La", "quadrupole_coupling_size_MHz": 46.4, "highest_NQR_line_MHz": 9.94}, "Pt": {"Vzz_1e21_V_per_m2": 33.5, "asymmetry": 0.0, "Vzz_axis": "along c"}, "Ga": {"Vzz_1e21_V_per_m2": 15.9, "asymmetry": 0.0, "isotope": "69Ga", "quadrupole_coupling_size_MHz": 65.6, "highest_NQR_line_MHz": 32.8}}}, "structure": {"cell": {"a": 4.407, "c": 7.76}, "sites": [["Ca", "1a", 0, 0, 0], ["La", "1b", 0, 0, 0.5], ["Pt", "2d", "1/3", "2/3", 0.2445], ["Ga", "2d", "1/3", "2/3", 0.768]], "relaxed_in": "r²SCAN", "starting_structure": "a calculated one from the Alexandria database"}, "ground_state": {"method": "r²SCAN", "program": "dft", "energy_above_hull_meV_per_atom": 37, "magnetic_order": "none"}, "notes_on_the_results": {"notes": ["By Löwdin's projections in the DFT code, Pt's d orbitals hold 9.02 electrons, and dxy + dx²−y² − (dxz + dyz)/2 − dz² is −0.08, with z along the axis of Vzz. These counts move charge from anions to cations, so they compare only between sites with like neighbours, and to about 0.03 electron. A positive imbalance makes Vzz more positive, but uneven p orbitals, which aren't counted, often outweigh it.", "The gradient at Pt is what is left of large parts that cancel.", "At Ca, La and Ga, a coarser mesh of k-points may change the gradient by up to a quarter, or by 0.04 × 10²¹ V/m² where it is small."]}, "run_times": {"this_property": ["r²SCAN single point with electric field gradients (6 atoms, 3,600 k-points): 33 s on 4 vCPUs (Intel Xeon).", "r²SCAN single point with electric field gradients on a coarser k-mesh as a check (6 atoms, 1,800 k-points): 72 s on 4 vCPUs (Intel Xeon).", "r²SCAN single point (6 atoms, 847 k-points): 20 s on 4 vCPUs (AMD EPYC).", "Together these used 8.3 vCPU-minutes."]}}